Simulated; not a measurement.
{"formula": "ZrCu2Ga3", "space_group": "Cmmm", "property": "orbital make-up of the electronic states", "method": {"name": "r²SCAN, with Löwdin's projections of the states", "program": "our DFT code", "known_error": "In our tests on 61 crystals, our DFT code and VASP agreed within 0.05 eV on a centre and 1 point on a share nine times in ten, but another choice of orbitals often changes a share by 10 to 60% of itself, and typically moves a centre by 0.1 eV, or by 0.3 for an early metal's d and 0.7 for a metal's p."}, "notes": ["Our DFT code projects the states on free atoms' orbitals, made orthogonal by Löwdin's method, and our own script averages over energy, so counts and shares are approximate.", "A shell's centre is the mean energy of the middle 80% of its filled states, over all its element's atoms, and its marks are the means around their 10% and 90% points. Its count includes its share of the bonds, so a formally empty shell has one too.", "Energies are from the Fermi level, and states are counted down to −12 eV, or −17 for Zr 4d, Ga 4s and Ga 4p. A shell may have gaps between its marks, so its centre is a mean and needn't be a level. Weight in a distant band can pull a mark far out, and the centre too.", "Densities of states are of both spins, and are converged to about 5%, except beside narrow peaks and in dips. Those at the Fermi level are averaged over about 0.1 eV, so beside a steep edge they take in its tail.", "The rest of the states lies in shells that aren't named, such as most elements' outer s, or in no orbital, as between the atoms. Most metals' empty p shells aren't projected on, so their neighbours' counts and shares take in part of that weight."], "structure": {"cell": {"a": 3.914, "b": 11.86, "c": 3.93}, "sites": [["Zr", "2a", 0, 0, 0], ["Cu", "4i", 0, 0.3143, 0], ["Ga", "2c", 0.5, 0, 0.5], ["Ga", "4j", 0, 0.1722, 0.5]], "relaxed_in": "r²SCAN", "starting_structure": "a calculated one from the Alexandria database"}, "values": {"filled_shells": {"Zr 4d": {"electrons_per_atom": 3.4, "centre_eV": -2.25, "lower_mark_eV": -6.1, "upper_mark_eV": -0.4}, "Cu 3d": {"electrons_per_atom": 9.7, "centre_eV": -3.26, "lower_mark_eV": -4.3, "upper_mark_eV": -2.2}, "Ga 4s": {"electrons_per_atom": 1.1, "centre_eV": -6.69, "lower_mark_eV": -9.9, "upper_mark_eV": -2.1}, "Ga 4p": {"electrons_per_atom": 2.3, "centre_eV": -3.68, "lower_mark_eV": -8.1, "upper_mark_eV": -0.8}}, "states_at_the_fermi_level_per_eV_per_atom": 0.32, "mean_states_per_eV_per_atom_in_ranges_from_the_fermi_level": {"−1.5 to 0 eV": 0.47, "−0.3 to 0 eV": 0.38, "0 to 0.3 eV": 0.34, "0 to 1.5 eV": 0.28}, "shares_at_the_fermi_level_percent": {"Zr 4d": 38, "Ga 4p": 36, "Cu 3d": 13, "Ga 4s": 6, "the rest": 8}, "states_at_the_fermi_level_per_eV_per_atom_of_its_element": {"Zr 4d": 0.74, "Cu 3d": 0.12, "Ga 4s": 0.036, "Ga 4p": 0.23}}, "ground_state": {"method": "r²SCAN", "program": "our DFT code", "energy_above_hull_meV_per_atom": 99, "magnetic_order": "none"}, "notes_on_the_results": {"notes": ["Within 1.5 eV of the Fermi level the density of states, per eV and atom and averaged over about 0.1 eV, is highest (0.68) at −1.10 eV. Within 1.5 eV of the Fermi level it is lowest (0.21) at +1.25 eV."]}, "run_times": {"this_property": ["Our DFT code, r²SCAN single point with density of states (6 atoms, 900 k-points, 5,508-point k-mesh for the density of states): 47 s on 16 vCPUs (Intel Xeon)."]}}